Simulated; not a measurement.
{"film": "amorphous InGaZnO₄ (cooled at 3 K/ps)", "defect": "one H in an oxygen vacancy", "method": "Plane-wave PAW DFT in VASP 6.6.1, with the potentials In_d, Ga_d_GW, Zn, O and H, at 450 eV, in a periodic amorphous cell of about 72 metal atoms, made self-consistent at the one k-point (¼, ¼, ¼). Each run begins with a rough one in PBEsol, which in a charged cell gives a BRMIX warning, as it starts from neutral atoms. Every run is a single point at a structure that r²SCAN relaxed in our DFT code, in a cell that a learned potential had quenched. A defect's structure is a minimum from a search about one site. It needn't be the lowest there, nor its charge the stable one. The cell has one defect for about 100 O, and a uniform background cancels any charge. Its O are matched to the perfect film's by the least movement, which also names any vacant site, and a distance from the defect is from the nearest of that site and its H. r²SCAN and LAK are meta-GGAs, and HSE06 is a screened hybrid. A shift is a core electron's binding energy, as XPS sees it, less its element's mean in the perfect cell. An initial-state shift has no hole, and is that of the depth of r²SCAN's 1s level, for the metals too. A shift with the hole comes from the cost in total energy of taking an electron from one atom's O 1s, In 3d, Ga 2p or Zn 2p shell and out of the cell, while the valence electrons relax, without spin, and the atoms and the other core electrons are held. That cost less the 1s level's depth is set against its mean over eight O, or two atoms of that metal, drawn at random from the perfect cell, and the difference is added to the initial-state shift. A defect's cell is aligned with the perfect one on the levels of the half of the atoms that lie furthest from the defect. The atoms described are any hydroxyl's O, the nearest metal to any H on metal and, where electrons are trapped, the nearby metal or pair of metals whose spheres gain most s electrons in r²SCAN. Beside an H, those must also match the metals that hold the electrons in our DFT code. If that leaves no O or no metal, the most changed one is added, which is that within 4 Å whose 1s level the defect moves most, up or down. In, Ga and Zn count as bonded to O within 2.65, 2.35 and 2.5 Å, and to H within 2.45, 2.2 and 2.25, and H to O within 1.3.", "film's_making": "The film is modelled by 8 cubic, periodic and stoichiometric cells of 168 atoms, with no surface and no hydrogen of their own. A learned potential cooled each from a melt, at 3 K/ps from 1,900 to 700 K, at no pressure. r²SCAN relaxed the cells to zero pressure, though a cube keeps a shear stress of about 1 GPa, and aged them: it put a vacancy (neutral, and +2) or a proton at each O, or a hydride beside each metal atom, relaxed, undid that and relaxed again, and kept any form that was over 0.04 eV lower with no O–O or metal–metal bond. A wider search can still find lower ones. A sputtered or ALD film isn't made so, and its structure may differ.", "known_errors": "An initial-state shift can have the wrong sign beside a defect: in our first 450 or so defects, r²SCAN's hole added 0.4 to 1.0 eV at a hydroxyl, and took 0.3 to 1.0 eV from a metal with trapped electrons, 0.2 ± 0.1 from a hydride's metal and 0.1 ± 0.2 from an O beside a vacancy. Beside a charged defect that was alone, with no free carriers, the shifts would be roughly 0.2 eV higher for each positive charge and lower for each negative one, which can be 100% of them, and that isn't added. The few drawn atoms leave the zero of the shifts with a hole unsure by about 0.04 eV, or 8% of a shift of 0.5 eV. In five defects' cells, a cutoff of 600 eV or four k-points moved r²SCAN's shifts by at most 0.01 eV, or 2% of their mean size. Between gases, such shifts were within about 5% of those of PySCF with all electrons, though each metal had only two or three gases. No larger cell was tried, and no second code has repeated a film.", "lab_check": "Against hydroxyls' measured O 1s shifts in eight crystalline hydroxides and oxyhydroxides, r²SCAN's were 14% (0.16 eV) off on average, mostly too small, which passes our bar of 25%. LAK's and HSE06's were 12% off. In amorphous InGaZnO₄, ZnGa₂O₄ and ZnAl₂O₄, seven separations of O 1s from a metal's line, less the same in that metal's own oxide, were 92% (0.23 eV) off in r²SCAN, which misses that bar, though the sources themselves scatter by 0.1 to 0.3 eV. The shifts of metal–metal bonds in GaSe and InSe had the right sign and were 33% too small, but are too few for a test. No shift at a vacancy or a hydride was checked.", "series": "XPS shifts: single H atoms in oxygen vacancies in amorphous InGaZnO₄ (cooled at 3 K/ps)", "cell": {"name": "cell 2, site 154", "atoms_with_no_defect": "In24 Ga24 Zn24 O96", "side_Å": 12.95, "film's_density_g/cm³": 5.88}, "charge": "−1", "hydrogen_is": "H on metal", "metals_about_the_vacant_site_in_the_perfect_film": "InGa2", "atoms_within_4_Å_of_the_defect_or_described_below,_by_their_numbers_in_this_cell,_xyz_in_Å": "the vacant site: 0.94 0.81 -0.22; H 167: 0.00 0.00 0.00; Ga 42: 0.39 -1.33 -0.64; Ga 31: 0.46 1.88 -1.28; In 16: 2.04 1.37 0.85; In 4: -1.98 1.29 0.69; O 153: -1.42 1.61 -1.33; O 112: -1.11 0.35 2.29; O 93: -0.10 -2.46 0.76; O 74: -0.77 -1.55 -2.03; O 85: 2.08 -0.74 1.68; O 99: 0.89 1.23 -3.06; O 146: 2.17 -1.85 -1.00; O 105: -3.05 -0.48 -0.08; O 150: 4.00 0.96 0.23; In 8: -0.66 -1.72 2.62; In 10: -2.49 -0.22 -2.04; O 131: 2.44 3.52 0.73; O 141: 1.42 1.53 2.98; O 91: 0.39 3.84 -1.49; Ga 30: 2.78 1.38 -3.27; In 2: 4.15 -0.70 -1.01; O 94: 3.19 2.88 -2.30; O 164: -1.45 3.56 0.80; Zn 64: 2.74 -2.44 0.98; Ga 33: -0.34 1.36 3.65; Ga 34: 1.36 4.71 -0.12", "about_this_form": ["A wider search in r²SCAN has since found a lower form at this site and charge.", "Its H is bonded as at charge +1, and metals nearby trap the two further electrons. Except in Ga-rich films with no In, such forms nearly always lie over their site's form at +1 in HSE06, even with the Fermi level at the conduction edge."], "atoms": [{"line": "O 1s of atom 93", "is": "the most changed O within 4 Å", "neighbours_(and_how_many_O_each_metal_has)": "Ga at 1.82 Å (4 O), Ga at 1.87 Å (3 O), In at 2.08 Å (5 O)", "from_the_defect_Å": 2.58, "in_the_perfect_film": "Ga at 1.85 Å (4 O), Ga at 1.87 Å (4 O), In at 2.10 Å (5 O)", "moved_from_there_Å": 0.33, "initial-state_shift_in_r²SCAN_eV": -0.19, "of_which_the_change_from_the_perfect_film_eV": -0.38, "shift_with_the_hole_eV": {"r²SCAN": 0.05, "LAK": 0.07, "HSE06": 0.04}}, {"line": "Ga 2p of atom 42", "is": "the nearest metal to an H on metal", "neighbours": "O at 1.82, 1.87 and 1.88 Å; H at 1.53 Å; nearest metal Ga at 3.02 Å", "from_the_defect_Å": 1.53, "in_the_perfect_film": "O at 1.82, 1.86, 1.86 and 1.87 Å; nearest metal Zn at 3.05 Å", "moved_from_there_Å": 0.42, "initial-state_shift_in_r²SCAN_eV": -0.41, "of_which_the_change_from_the_perfect_film_eV": -0.44, "shift_with_the_hole_eV": {"r²SCAN": -0.63, "LAK": -0.64, "HSE06": -0.69}}, {"line": "Ga 2p of atom 31", "is": "a metal with a share of the trapped electrons", "neighbours": "O at 1.90, 1.94 and 1.97 Å; nearest metal In at 2.71 Å", "from_the_defect_Å": 1.58, "in_the_perfect_film": "O at 1.84, 1.85, 1.86 and 1.87 Å; nearest metal Zn at 2.95 Å", "moved_from_there_Å": 0.35, "s_electrons_gained_in_r²SCAN": 0.12, "initial-state_shift_in_r²SCAN_eV": 0.12, "of_which_the_change_from_the_perfect_film_eV": -0.29, "shift_with_the_hole_eV": {"r²SCAN": -0.45, "LAK": -0.47, "HSE06": -0.48}}, {"line": "In 3d of atom 16", "is": "a metal with a share of the trapped electrons", "neighbours": "O at 2.10, 2.19, 2.22 and 2.27 Å; nearest metal Ga at 2.71 Å", "from_the_defect_Å": 1.64, "in_the_perfect_film": "O at 2.06, 2.13, 2.16, 2.16, 2.20 and 2.45 Å; nearest metal Ga at 3.18 Å", "moved_from_there_Å": 0.59, "s_electrons_gained_in_r²SCAN": 0.11, "initial-state_shift_in_r²SCAN_eV": -0.1, "of_which_the_change_from_the_perfect_film_eV": 0.25, "shift_with_the_hole_eV": {"r²SCAN": -0.59, "LAK": -0.59, "HSE06": -0.67}}], "other_atoms_within_4_Å": {"columns": "the atom (and its neighbours), its distance from the defect in Å, its initial-state shift in r²SCAN, and the change in that from the perfect film, in eV", "rows": ["In 4 (5 O) 2.46 -0.14 -0.17", "O 153 (In2GaZn) 2.53 -0.06 -0.28", "O 112 (In2Ga) 2.57 -0.30 -0.12", "O 74 (In2Ga) 2.66 -0.78 -0.34", "O 85 (InGaZn) 2.71 -0.64 -0.30", "O 99 (Ga3) 2.87 0.55 -0.27", "O 146 (InGaZn2) 3.02 0.02 -0.11", "O 105 (In3) 3.09 -0.48 -0.07", "O 150 (In3) 3.10 -0.77 -0.07", "In 8 (5 O) 3.20 0.03 -0.01", "In 10 (6 O) 3.23 -0.33 -0.05", "O 131 (In2Ga) 3.25 -0.37 -0.19", "O 141 (In2Ga2, was In2Ga) 3.32 -0.32 0.09", "O 91 (Ga2Zn2) 3.33 0.49 -0.34", "Ga 30 (4 O) 3.60 -0.13 -0.12", "In 2 (5 O) 3.63 -0.02 0.06", "O 94 (GaZn2) 3.70 -0.04 -0.11", "O 164 (InZn2) 3.78 -0.50 -0.23", "Zn 64 (4 O) 3.79 -0.25 -0.12", "Ga 33 (4 O) 3.91 -0.11 -0.08", "Ga 34 (4 O) 3.93 0.12 -0.17"]}, "initial-state_shifts_in_r²SCAN_of_the_cell's_95_O": {"mean_change_from_the_perfect_film_of_the_14_within_4_Å_eV": -0.2, "greatest_eV": {"here": 0.94, "at_the_same_sites_in_the_perfect_film": 0.99}, "number_over_+0.8_eV": {"here": 2, "at_the_same_sites_in_the_perfect_film": 5}}, "rough_addition_to_the_shifts_beside_the_defect_if_it_were_alone,_with_no_background_or_free_carriers,_as_a_point_charge_in_the_film's_calculated_static_permittivity_eV": -0.2, "mean_seconds_for_one_hole_on_16_vCPUs,_with_the_last_two_starting_from_r²SCAN's_orbitals": {"the start in PBEsol": 264, "r²SCAN": 480, "LAK": 584, "HSE06": 2954}, "run_times": ["r²SCAN ground state, with core levels and field gradients, in VASP, 2 runs (168 atoms): 777 to 798 s each on 16 vCPUs (AMD EPYC, Intel Xeon).", "single points with a core hole in r²SCAN, then LAK, then HSE06, in VASP, 4 runs (168 atoms): 2,654 to 5,546 s each on 16 vCPUs (AMD EPYC).", "LAK ground state, with core levels and field gradients, in VASP (168 atoms): 4,570 s on 16 vCPUs (AMD EPYC).", "HSE06 ground state, with core levels and field gradients, in VASP (168 atoms): 5,018 s on 16 vCPUs (Intel Xeon)."]}